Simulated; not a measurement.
{"formula": "Rb2TiIBr5", "space_group": "I4mm", "property": "band gap under pressure", "method": {"name": "r²SCAN+rVV10, from cells of slightly less and more volume with the shape and atoms relaxed, at 0 K", "program": "dft", "known_error": "In our tests of r²SCAN on nine mostly stiff crystals without moments, the gap's dE/d ln V was on average 1.0 eV from the measured one and its dE/dP 7 meV per GPa, though a soft crystal's error per GPa can be many times that."}, "notes": ["The slopes leave out spin–orbit coupling, which can change them.", "The remaining notes are on the crystal's structure and ground state.", "The gap of a halide in r²SCAN+rVV10 is typically 25 to 35% too narrow, by our tests.", "With spin–orbit coupling a gap in r²SCAN+rVV10 is usually too narrow, so it needn't be nearer the real one than the gap without."], "structure": {"cell": {"a": 7.431, "c": 10.72}, "sites": [["Rb", "4b", 0, 0.5, 0], ["Ti", "2a", 0, 0, 0.2444], ["I", "2a", 0, 0, 0.5048], ["Br", "2a", 0, 0, 0.0104], ["Br", "8c", 0.2382, 0.2382, 0.2516]], "relaxed_in": "r²SCAN+rVV10", "starting_structure": "a calculated one from the Alexandria database"}, "values": {"gap_slope_with_pressure_meV_per_GPa": -75.9, "gap_slope_with_log_volume_eV": 1.24, "least_direct_gap_slope_with_log_volume_eV": 1.26, "hydrostatic_bulk_modulus_GPa": 16.3}, "ground_state": {"method": "r²SCAN+rVV10", "program": "dft", "energy_above_hull_meV_per_atom": 6, "band_gap_eV": 1.3, "band_gap_with_spin_orbit_eV": 1.09, "magnetic_order": "none"}, "notes_on_the_results": {"notes": ["With 2% less and more volume (steps of 0.02 in ln V), and the shape and atoms relaxed, the pressure changes by +0.35 and −0.30 GPa, which is a bulk modulus of 16.3 GPa. Each 1% of volume changes a by 0.33% and c by 0.34%.", "The r²SCAN+rVV10 gap changes by −25 meV when squeezed and by +24 meV when stretched, so dE/d ln V is 1.24 eV and dE/dP is −75.9 meV per GPa.", "The least direct gap changes by −26 meV when squeezed and by +25 meV when stretched, so its dE/d ln V is 1.26 eV and its dE/dP is −77.3 meV per GPa."]}, "run_times": {"this_property": ["r²SCAN+rVV10 relaxation in a fixed cell, 7 runs (9 atoms, 5×5×5 k-mesh): from 8 s (2 steps) to 15 s (3 steps) on 16 vCPUs (Intel Xeon), summing to 82 s.", "r²SCAN+rVV10 single point with band energies, 3 runs (9 atoms, 3×3×3 k-mesh, bands at 32 k-points): 24 to 75 s each on 4 vCPUs (Intel Xeon), summing to 2.9 min.", "Together these used 33 vCPU-minutes."]}}